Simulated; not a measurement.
{"formula": "La3Cu2Zn2Si4", "space_group": "Immm", "property": "relaxed structure and formation energy", "method": {"name": "r²SCAN", "program": "dft", "known_error": "On alloys and other crystals with few anions or none in our tests, it missed measured formation enthalpies by 0.05 eV per atom and volumes by 1.5% on average. Its competing phases and elements may have used any of our builds. Put on one zero, their energies agreed within 0.13 meV per atom in nine of ten, but about one magnetic run in fifty ended in another state."}, "notes": ["A learned potential took the relaxation's first steps, and DFT finished it. No distortion of lower symmetry was looked for, except any that an order of spins or orbitals brings, so the crystal may be unstable against one.", "The hull is built from a list of measured and predicted phases of these elements, in the same method. Most of those were relaxed by a learned potential and then loosely by DFT, which in a few left the potential's cell as it was.", "In our tests the cohesive energies of 22 transition metals missed by 0.4 eV per atom on average, and a compound carries its elements' errors in proportion.", "The states at the Fermi level are averaged over about 0.1 eV.", "A label such as La1 counts that element's sites, in the structure's order.", "The formation energy is relative to double hcp La, fcc Cu, hcp Zn and diamond Si.", "Our list of phases has no other structure of this formula, so none was compared."], "caution": "Some of these results are doubtful; see the notes after them.", "structure": {"cell": {"a": 4.208, "b": 4.301, "c": 24.225}, "sites": [["La", "2a", 0, 0, 0], ["La", "4j", 0.5, 0, 0.1534], ["Cu", "4i", 0, 0, 0.2503], ["Zn", "4j", 0.5, 0, 0.4013], ["Si", "4i", 0, 0, 0.4508], ["Si", "4j", 0.5, 0, 0.3008]], "relaxed_in": "r²SCAN", "before_relaxation": {"source": "a calculated one from the Open Quantum Materials Database", "space_group": "Immm", "cell": {"a": 4.214, "b": 4.263, "c": 24.327}, "sites": [["La", "2a", 0, 0, 0], ["La", "4j", 0.5, 0, 0.1524], ["Cu", "4i", 0, 0, 0.2499], ["Zn", "4j", 0.5, 0, 0.402], ["Si", "4i", 0, 0, 0.4515], ["Si", "4j", 0.5, 0, 0.3015]]}}, "values": {"formation_energy_eV_per_atom": -0.664, "energy_above_hull_meV_per_atom": 11, "cohesive_energy_eV_per_atom": 4.41, "band_gap_eV": 0.0, "states_at_fermi_level_per_eV_per_atom": 0.39, "unenhanced_sommerfeld_coefficient_mJ_per_K2_per_mol_of_atoms": 0.92, "density_g_per_cm3": 5.96, "volume_Å3_per_atom": 19.93, "magnetic_order": "ferromagnetic", "kind_of_order_is_decided_in_this_method": true, "net_moment_μB_per_formula_unit": 0.49, "dimensions_of_bonding": 3, "is_polar": false, "nearest_neighbours_Å": {"Si–Si": 2.38, "Zn–Si": 2.42, "Cu–Si": 2.43, "La–Cu": 3.15, "La–Zn": 3.22}, "neighbours": {"La1": "4 Zn at 3.22 Å and 8 Si at 3.24 Å", "La2": "4 Cu (2 at 3.15 and 2 at 3.17 Å), 6 Si (4 at 3.21 and 2 at 3.32 Å) and 4 Zn at 3.29 Å [1 more Si at 3.57 Å]", "Cu": "4 Si (2 at 2.43 and 2 at 2.48 Å), 4 Cu at 3.01 Å and 4 La (2 at 3.15 and 2 at 3.17 Å)", "Zn": "3 Si (2 at 2.42 and 1 at 2.43 Å) and 6 La (2 at 3.22 and 4 at 3.29 Å)", "Si1": "1 Si at 2.38 Å, 2 Zn at 2.42 Å and 6 La (4 at 3.24 and 2 at 3.32 Å)", "Si2": "1 Zn at 2.43 Å, 4 Cu (2 at 2.43 and 2 at 2.48 Å) and 4 La at 3.21 Å [1 more La at 3.57 Å]"}, "lowest_mixture_of_other_formulas": [{"formula": "La2CuSi3", "space_group": "Fmmm", "share_of_atoms": 0.485, "formation_energy_eV_per_atom": -0.811, "structure_is_from": "Alexandria"}, {"formula": "La3Cu2Si4", "space_group": "C2/m", "share_of_atoms": 0.273, "formation_energy_eV_per_atom": -0.773, "structure_is_from": "Alexandria"}, {"formula": "LaCu2Zn9", "space_group": "I4_1/amd", "share_of_atoms": 0.242, "formation_energy_eV_per_atom": -0.292, "structure_is_from": "Alexandria"}], "energy_above_that_mixture_meV_per_atom": 11}, "notes_on_the_results": {"notes": ["DFT often gives a metal weak moments that the real one lacks, so this one's may not be real."]}, "run_times": {"relaxation_and_ground_state": ["The learned potential PET-MAD, first guess at the structure, which DFT may not use (11 atoms): 13 s on 4 vCPUs (Intel Xeon).", "r²SCAN single point, 7 runs (11 atoms): from 11 s (144 k-points, light settings) to 29 s (144 k-points, spin-polarised, light settings) on 4 vCPUs (AMD EPYC), summing to 2.4 min.", "r²SCAN single point, 5 runs (spin-polarised): from 18 s (11 atoms, 400 k-points) to 46 s (22 atoms, 72 k-points, light settings) on 16 vCPUs (AMD EPYC), summing to 2.8 min.", "r²SCAN relaxation (11 atoms, 200 k-points, spin-polarised, 5 steps): 17 s on 16 vCPUs (AMD EPYC).", "r²SCAN single point with band energies (11 atoms, 400 k-points, bands at 174 k-points, spin-polarised): 39 s on 16 vCPUs (AMD EPYC).", "Together these used 70 vCPU-minutes."]}}